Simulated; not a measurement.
{"formula": "Rb3La3NpO8", "space_group": "R-3m", "property": "effective masses", "method": {"name": "r²SCAN without spin–orbit coupling or phonons, as the bare bands' conductivity masses, averaged over each edge's carriers at 300 K", "program": "The DFT code and BoltzTraP2 26.3.1"}, "notes": ["A carrier's mass is the harmonic mean over directions.", "The distance to the next band is the least at one k-point, among the states within 0.1 eV of the edge.", "A density-of-states mass is that of one band with both spins which would hold as many carriers.", "The moments are held in their order, which a real crystal may have lost at 300 K. Another order, even of nearly the same energy, can halve or double a heavy mass.", "In reality an actinide's 5f bands are much changed by spin–orbit coupling and by correlation, which are left out, so the figures for any edge that is made of them are only a rough guide.", "Coordinates of k are in the reciprocal axes of the conventional cell.", "The remaining notes are on the crystal's structure and ground state.", "A partly filled 5f shell has several states in r²SCAN, and a calculation can end in one that is up to 0.1 eV per atom above the lowest, with another gap and another ranking of the magnetic orders.", "The ground state's moments on neptunium are the spins alone, without the orbital moments that spin–orbit coupling brings. The real moments on neptunium, and their order, may be quite different, or they may vanish.", "r²SCAN puts the filled 5f levels of neptunium too high and the empty ones too low, so the real gap may be much wider than r²SCAN's, as it was by 1.5 to 2 eV in our tests of three dioxides.", "With spin–orbit coupling a gap in r²SCAN is usually too narrow, so it needn't be nearer the real one than the gap without.", "r²SCAN can choose the wrong magnetic order, or give one to a crystal that really has none."], "caution": "Some of these results are doubtful; see the notes after them.", "values": {"electron_mass_mₑ": 3.9, "electron_masses_by_direction_mₑ": {"in the ab plane": 3.0, "along c": 9.8}, "electron_density_of_states_mass_mₑ": 4.5, "effective_density_of_conduction_states_at_300_K_per_cm3": 2.4e+20, "conduction_bottom_at": "zone-boundary point k = (0.5, 0, 0.5)", "distance_to_the_next_conduction_band_of_its_spin_eV": 0.02, "distance_to_the_conduction_bottom_of_the_other_spin_eV": 0.4, "hole_mass_mₑ": 22, "hole_masses_by_direction_mₑ": {"in the ab plane": 22, "along c": 22}, "hole_density_of_states_mass_mₑ": 16, "effective_density_of_valence_states_at_300_K_per_cm3": 1.5e+21, "valence_top_at": "zone-boundary point k = (0.5, 0, 0.5)", "distance_to_the_next_valence_band_of_its_spin_eV": 0.0, "distance_to_the_valence_top_of_the_other_spin_eV": 2.46}, "structure": {"cell": {"a": 7.374, "c": 19.748}, "sites": [["Rb", "9d", 0.5, 0, 0.5], ["La", "9e", 0.5, 0, 0], ["Np", "3a", 0, 0, 0], ["O", "6c", 0, 0, 0.2742], ["O", "18h", 0.1546, 0.8454, 0.0563]], "relaxed_in": "r²SCAN", "starting_structure": "a calculated one from the Alexandria database"}, "ground_state": {"method": "r²SCAN", "program": "dft", "energy_above_hull_meV_per_atom": 28, "magnetic_order": "ferromagnetic", "kind_of_order_is_decided_in_this_method": false}, "notes_on_the_results": {"notes": ["HSE06 puts the conduction bottom at Γ, so the electrons' masses may differ from these.", "HSE06 puts the valence top at Γ, so the holes' masses may differ from these.", "The gap of these bands, 1.32 eV, is well under HSE06's, 3.13, so their edges may be other states than the real ones, or have other shapes.", "The remaining notes are on the crystal's structure and ground state.", "The magnetic order is undecided, since the lowest states are too close to rank with confidence. The spins lie 7.4 Å or more apart and hardly couple, so they would be paramagnetic at all but the lowest temperatures.", "The gap depends on the order: in r²SCAN and on the same k-points, another state, with opposed spins and no net moment, has a gap that is 0.06 eV wider."], "on_the_method": {"known_error": "We have no test on magnets or on bands as narrow as its electrons' and holes', whose masses depend strongly on the functional, and whose real carriers often hop as small polarons."}}, "run_times": {"this_property": ["r²SCAN single point with band energies, 6 runs (15 atoms, 128 k-points, spin-polarised): from 12 s (bands at 32 k-points) to 90 s (bands at 320 k-points) on 16 vCPUs, summing to 4.6 min.", "BoltzTraP2, band interpolation and Boltzmann transport (15 atoms, 8 bands, 208 irreducible k-points): 5 s on 4 vCPUs (AMD EPYC).", "Together these used 74 vCPU-minutes."]}}